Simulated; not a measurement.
{"compound": "Zr2(C6H15NSi)2(NMe2)4", "formula": "C20H54N6Si2Zr2", "g_per_mol": 617.3, "ligands_with_charges_guessed_from_their_bond_lengths": {"C6H15NSi": "CC(C)(C)[Si](C)(C)[N-2], bound by 1 N to 2 metal atoms", "NMe2": "C[N-]C, bound by 1 N"}, "crystal": "The start is a measured structure (at 150 K, Samuel D. Cosham et al., 2011, doi:10.1021/ic2015644; COD 4327004). As it's used here, it's in P2_1/c and is made of molecules, with 2 C20H54N6Si2Zr2 in a primitive cell.", "method": "Plane-wave PAW DFT in VASP 6.6.1, at 520 eV, without spin–orbit coupling. rev-vdW-DF2 relaxed the crystal, with its cell and in its starting symmetry unless a mode at Γ proved clearly unstable, and the free molecule. r²SCAN-D4, r²SCAN+rVV10 and, in all but the dearest crystals, PBE0-D4 are single points on those structures. The compound is taken to stay this crystal and to evaporate whole: melting, other crystal forms, the loss of a ligand and decomposition weren't calculated, so a value doesn't show that it can be sublimed. Each molecule is in a cube that keeps it over 9 Å from its images, with a dipole correction. The crystal's k-mesh is 2×2×2 for its energies, in a primitive cell of 9.8×11.7×13.5 Å, and repeats over at least 10.5 Å for its relaxation. PBE0's exact exchange is cut off at 7 Å in both phases. No other size of molecule was tried in the vapour. Every method shares rev-vdW-DF2's harmonic vibrations. The crystal has no thermal expansion or disorder, which overstates the entropy of sublimation and the pressure. The gas is ideal, with one conformer and any mirror image. Above its melting point the real pressure is the liquid's, which is lower. The vibrations come from finite differences, of 0.007 Å in the gas and 0.015 Å in the crystal, in a cell of 336 atoms at one k-point, with Phonopy and no dipole–dipole correction. Imaginary modes count as real, and none as under 8 cm⁻¹. By our own approximation, each group that can turn has a weak further spring, so that its entropy tends to a free rotor's and doesn't grow without limit.", "known_errors": ["In a check against measurements, rev-vdW-DF2 met our marks for enthalpies and temperatures, but missed our mark for changes between like compounds. They're mostly halides, carbonyls, cyclopentadienyls and β-diketonates, with no amide or alkoxide. Some vibrations, single points and gases' shapes were redone after its first scores.", "On 69 measured crystals the enthalpy's mean error was 13% in rev-vdW-DF2, 13% in r²SCAN-D4, 19% in r²SCAN+rVV10 and 11% in PBE0-D4, with biases of +8%, +3%, +17% and +3%. Part of that is the measurements', as two of one compound differ by 13% on average, in the 39 that have several. In rev-vdW-DF2 the change between 92 like pairs was off by 14 kJ/mol (81% of its mean size), with the right sign in 40 of the 53 changes of 10 kJ/mol or more.", "On 29, the kelvins at which a measured pressure is reached were off by 8%, 12%, 8% and 12%, in that order of methods, and the pressures by a mean 1.0, 1.6, 1.0 and 1.7 powers of ten. For the 16 metal-organics, hypothetical packings included, log10 of the calculated pressure over the measured one averaged +1.2, +1.9, +0.1 and +2.4, and 9 M(acac)3's entropies of sublimation were 12 to 20% too high, which r²SCAN+rVV10's high enthalpies offset.", "Hypothetical packings were off by 24% in 25 enthalpies and 15% in 6 temperatures, in rev-vdW-DF2. The worst temperature, ZrBr4's, was off by -44%.", "A second DFT program, our DFT code, repeated 44 early crystals' static energies on the same structures. It differed by a mean 1.5% in r²SCAN+rVV10, but was always lower in rev-vdW-DF2: by 4 to 7% for compounds with carbon, and by up to 18% for halides.", "In small crystals, 680 eV (six tested) or finer grids (five) moved the static energies by 0.6% at most. Another 3 Å on the least vacuum and the mesh's least repeat (eleven) moved them by up to 0.3%, or 2% in SbI3. A larger cell for the vibrations moved six crystals' entropies by up to 1.6%, and their lowest optical modes by up to 7%, but in 39 whose first cell had forces of over 0.04 eV/Å it moved the entropy by up to 6%, and in 17 of those a low mode by 10 to 58%. ", "For a random 30 early molecules of over 35 atoms, a longer search of the gas's shapes, from another seed, gained at most 0.6 kJ/mol (0.3% of the static energy). "], "spin": {"net_unpaired_electrons": "0", "about": "No other spin of the crystal's own molecule was calculated. The monomer's spin was chosen separately."}, "sublimation": [{"change": "Zr2(C6H15NSi)2(NMe2)4, crystal → Zr2(C6H15NSi)2(NMe2)4, gas", "static_energy_kJ_per_mol": {"rev-vdW-DF2": 154.5, "r²SCAN-D4": 136.5, "r²SCAN+rVV10": 162.1, "PBE0-D4": 124.9, "range": "37.2 kJ/mol, 26% of their mean size"}, "enthalpy_at_298_K_kJ_per_mol": {"rev-vdW-DF2": 151.4, "r²SCAN-D4": 133.4, "r²SCAN+rVV10": 159.0, "PBE0-D4": 121.8, "range": "37.2 kJ/mol, 26% of their mean size"}, "entropy_at_298_K_and_1_bar_J_per_mol_K": 290, "zero_point_change_kJ_per_mol": -3.6}, {"change": "1/2 Zr2(C6H15NSi)2(NMe2)4, crystal → ZrC10H27N3Si (the monomer), gas", "static_energy_kJ_per_mol": {"rev-vdW-DF2": 307.9, "r²SCAN-D4": 303.0, "r²SCAN+rVV10": 320.7, "PBE0-D4": 299.4, "range": "21.3 kJ/mol, 7% of their mean size"}, "enthalpy_at_298_K_kJ_per_mol": {"rev-vdW-DF2": 304.0, "r²SCAN-D4": 299.1, "r²SCAN+rVV10": 316.8, "PBE0-D4": 295.5, "range": "21.3 kJ/mol, 7% of their mean size"}, "entropy_at_298_K_and_1_bar_J_per_mol_K": 237, "zero_point_change_kJ_per_mol": -2.2}], "vapour_pressure_over_the_crystal": {"°C": [25, 125, 175, 225], "log10_Pa": {"r²SCAN-D4": [-3.2, 2.6, 4.6, 6.1], "r²SCAN+rVV10": [-7.7, -0.7, 1.6, 3.4], "PBE0-D4": [-1.2, 5.9, 7.3]}, "K_at_which_it_is_133_Pa_(1_Torr)": {"rev-vdW-DF2": 440, "r²SCAN-D4": 387, "r²SCAN+rVV10": 462, "PBE0-D4": 353, "range": "109 K, 27% of their mean size"}, "share_of_the_molecules_there": {"Zr2(C6H15NSi)2(NMe2)4": {"rev-vdW-DF2": 1.0, "r²SCAN-D4": 1.0, "r²SCAN+rVV10": 1.0, "PBE0-D4": 1.0}, "ZrC10H27N3Si (the monomer)": {"rev-vdW-DF2": 1.1e-21, "r²SCAN-D4": 6.5e-26, "r²SCAN+rVV10": 2.2e-21, "PBE0-D4": 3e-29}}}, "parts_of_the_first_static_energy_kJ_per_mol": {"parting_the_rigid_molecules_in_rev-vdW-DF2": 159.5, "their_relaxing_in_the_gas_in_rev-vdW-DF2": -5.0, "the_D4_term_of_r²SCAN-D4": 97.6, "the_D4_term_of_PBE0-D4": 151.4}, "in_rev-vdW-DF2": {"mean_bonds_Å": {"measured": {"Zr–N": 2.06, "Zr to Zr (bridged, and perhaps no bond)": 3.096}, "relaxed_crystal": {"Zr–N": 2.072, "Zr to Zr (bridged, and perhaps no bond)": 3.105}, "gas": {"Zr–N": 2.07, "Zr to Zr (bridged, and perhaps no bond)": 3.101}}, "crystal": {"density_g_per_cm3": 1.328, "short_contacts_between_molecules_Å": {"H···H": 2.2, "C···H": 2.88, "C···C": 3.65}, "lowest_optical_modes_at_Γ_cm-1": "15 21 29 30 34 34 35 38 40 46 51 52", "space_group": "P2_1/c", "hall_symbol": "-P 2ybc", "cell_Å_and_degrees": [9.776, 13.539, 15.166, 90.0, 129.718, 90.0], "fractional_sites": "Zr 0.9811 0.5049 0.0940; Si 0.7744 0.3103 0.9182; N 0.1718 0.4580 0.2615; N 0.7639 0.5731 0.0633; N 0.9201 0.4090 0.9670; C 0.2798 0.3696 0.3094; C 0.2251 0.5303 0.3492; C 0.7317 0.5803 0.1443; C 0.6328 0.6275 0.9584; C 0.7517 0.1052 0.8710; C 0.9002 0.2107 0.8184; C 0.0571 0.1724 0.0243; C 0.5540 0.3397 0.7740; C 0.7384 0.2867 0.0250; C 0.8754 0.1942 0.9076; H 0.2349 0.3155 0.2414; H 0.2724 0.3336 0.3722; H 0.4222 0.3859 0.3551; H 0.2084 0.5014 0.4105; H 0.1440 0.5983 0.3109; H 0.3666 0.5527 0.4000; H 0.7389 0.6578 0.1711; H 0.8300 0.5365 0.2221; H 0.5978 0.5522 0.1070; H 0.4958 0.6001 0.9139; H 0.6600 0.6204 0.8983; H 0.6331 0.7076 0.9748; H 0.7352 0.0880 0.9349; H 0.6185 0.1173 0.7879; H 0.8078 0.0385 0.8623; H 0.9571 0.1440 0.8101; H 0.7732 0.2266 0.7326; H 0.9932 0.2723 0.8432; H 0.1483 0.2357 0.0550; H 0.1206 0.1082 0.0180; H 0.0456 0.1547 0.0904; H 0.5680 0.3505 0.7079; H 0.4547 0.2810 0.7438; H 0.4995 0.4088 0.7791; H 0.6885 0.3538 0.0376; H 0.6400 0.2278 0.9967; H 0.8634 0.2650 0.1093"}, "gas": {"Zr2(C6H15NSi)2(NMe2)4": {"search": "The learned potential OrbMol-v2 relaxed 48 shaken starts, with any groups turned, and no other isomer tried. DFT relaxed the shape that it has in the crystal's start, and the potential's lowest. The first ended lower, by 7.5 kJ/mol.", "ligand_atoms_at_bonding_distance": "Zr has 4 N (×2)", "dipole_D": 0.0, "symmetry_within_0.3_Å": {"symmetry_number": 1}, "lowest_modes_cm-1": "12 24 29 32 33 38 40 41 46 50 53 58", "structure_Å": "Zr 0.759 -0.600 -1.212; Zr -0.759 0.600 1.212; Si -2.109 0.898 -2.056; Si 2.109 -0.898 2.056; N 2.351 0.333 -2.142; N 0.252 -2.481 -1.926; N -2.351 -0.333 2.142; N -0.252 2.481 1.926; N -0.886 0.585 -0.865; N 0.886 -0.585 0.865; C 2.527 1.721 -2.525; C 3.553 -0.457 -2.344; C 0.903 -3.232 -2.982; C -0.840 -3.225 -1.320; C -2.527 -1.721 2.525; C -3.553 0.457 2.344; C -0.903 3.232 2.982; C 0.840 3.225 1.320; C -3.632 3.066 -3.084; C -3.078 3.151 -0.642; C -1.296 3.597 -2.335; C 3.632 -3.066 3.084; C 3.078 -3.151 0.642; C 1.296 -3.597 2.335; C -3.651 -0.134 -1.712; C -1.457 0.420 -3.767; C 3.651 0.134 1.712; C 1.457 -0.420 3.767; C -2.552 2.764 -2.033; C 2.552 -2.764 2.033; H 1.600 2.290 -2.354; H 2.793 1.819 -3.599; H 3.339 2.207 -1.943; H 3.846 -0.503 -3.414; H 3.406 -1.499 -2.002; H 4.419 -0.049 -1.780; H 1.339 -4.183 -2.606; H 1.717 -2.645 -3.439; H 0.193 -3.499 -3.793; H -1.625 -3.482 -2.063; H -1.319 -2.636 -0.520; H -0.489 -4.179 -0.870; H -1.600 -2.290 2.354; H -2.793 -1.819 3.599; H -3.339 -2.207 1.943; H -3.846 0.503 3.414; H -3.406 1.499 2.002; H -4.419 0.049 1.780; H -1.339 4.183 2.606; H -1.717 2.645 3.439; H -0.193 3.499 3.793; H 1.625 3.482 2.063; H 1.319 2.636 0.520; H 0.489 4.179 0.870; H -3.294 2.818 -4.104; H -4.563 2.508 -2.891; H -3.885 4.143 -3.075; H -3.341 4.226 -0.615; H -3.985 2.585 -0.369; H -2.312 2.988 0.139; H -0.501 3.405 -1.597; H -1.534 4.677 -2.300; H -0.891 3.382 -3.338; H 3.294 -2.818 4.104; H 4.563 -2.508 2.891; H 3.885 -4.143 3.075; H 3.341 -4.226 0.615; H 3.985 -2.585 0.369; H 2.312 -2.988 -0.139; H 0.501 -3.405 1.597; H 1.534 -4.677 2.300; H 0.891 -3.382 3.338; H -4.074 0.084 -0.718; H -4.440 0.032 -2.463; H -3.391 -1.206 -1.731; H -1.219 -0.658 -3.797; H -2.203 0.610 -4.556; H -0.542 0.974 -4.036; H 4.074 -0.084 0.718; H 4.440 -0.032 2.463; H 3.391 1.206 1.731; H 1.219 0.658 3.797; H 2.203 -0.610 4.556; H 0.542 -0.974 4.036"}, "ZrC10H27N3Si (the monomer)": {"search": "The learned potential OrbMol-v2 relaxed 56 shaken starts, with its groups turned and its ligands swung about the metal. DFT relaxed the shape that it has in the crystal's start, and the potential's lowest. The second ended lower, by 4.8 kJ/mol. A longer search with the potential, from another seed, then proposed a form. DFT relaxed that, which gained under 0.3 kJ/mol, if anything.", "net_unpaired_electrons": 0, "ligand_atoms_at_bonding_distance": "Zr has 3 N", "dipole_D": 3.6, "symmetry_within_0.3_Å": {"symmetry_number": 1, "is_chiral": true}, "lowest_modes_cm-1": "23 33 36 43 57 59 88 102 126 142 152 164", "structure_Å": "Zr 0.671 -0.567 -0.512; Si -1.966 0.683 0.969; N -0.996 -0.568 0.331; N 1.983 -1.878 0.423; N 0.518 -0.434 -2.585; C 1.709 -2.628 1.643; C 3.284 -2.228 -0.123; C 1.658 -0.614 -3.470; C -0.709 -0.242 -3.347; C -0.255 1.838 2.973; C 0.530 1.988 0.614; C -1.320 3.478 1.408; C -3.021 0.175 2.445; C -3.128 1.417 -0.331; C -0.714 2.073 1.525; H 0.712 -2.374 2.029; H 2.460 -2.410 2.429; H 1.741 -3.722 1.459; H 4.102 -2.013 0.596; H 3.498 -1.658 -1.044; H 3.350 -3.306 -0.379; H 1.537 -1.500 -4.126; H 2.591 -0.754 -2.897; H 1.805 0.265 -4.132; H -0.650 0.660 -3.990; H -1.568 -0.132 -2.670; H -0.907 -1.104 -4.016; H -1.089 1.961 3.680; H 0.152 0.822 3.111; H 0.533 2.561 3.260; H 1.190 1.145 0.944; H 0.272 1.927 -0.467; H 1.184 2.874 0.713; H -1.588 3.728 0.369; H -0.609 4.247 1.767; H -2.234 3.568 2.017; H -2.416 -0.305 3.230; H -3.548 1.034 2.894; H -3.784 -0.552 2.122; H -3.765 0.616 -0.741; H -3.791 2.195 0.083; H -2.576 1.860 -1.177"}}}, "doubts": ["Some of these results are doubtful; see the notes after them."], "notes_on_the_results": {"doubts": ["Free Zr2(C6H15NSi)2(NMe2)4 has 1 mode under 15 cm⁻¹ in size. Unless it's only a group's turning, such a mode swings too far in the harmonic model, and each may overstate the pressure two to four times."]}, "run_times": ["r²SCAN single point on a molecule, to choose its spin, in VASP (84 atoms): 119 s on 32 vCPUs (AMD EPYC).", "rev-vdW-DF2 relaxation of a crystal and its cell in VASP (168 atoms): 743 s on 16 vCPUs (AMD EPYC).", "rev-vdW-DF2 force constants of a crystal by finite differences in VASP, 18 runs (336 atoms): 2,133 to 3,518 s each on 32 vCPUs (AMD EPYC, Intel Xeon).", "phonons and free energies from the force constants, in Phonopy (168 atoms): 7 s on 4 vCPUs (AMD EPYC).", "single points on a crystal, up to r²SCAN+rVV10, in VASP (168 atoms): 899 s on 16 vCPUs (AMD EPYC).", "single points on a crystal, up to PBE0, in VASP (168 atoms): 5,541 s on 32 vCPUs (AMD EPYC).", "rev-vdW-DF2 single point on a molecule in its crystal's shape, in VASP (84 atoms): 96 s on 32 vCPUs (Intel Xeon).", "a search of a molecule's shapes, with the learned potential OrbMol-v2, 3 runs (42 to 84 atoms): 143 to 654 s each on 8 vCPUs (AMD EPYC, Intel Xeon).", "rev-vdW-DF2 relaxation of a molecule in VASP, 2 runs (84 atoms): 714 to 1,349 s each on 32 vCPUs (AMD EPYC, Intel Xeon).", "rev-vdW-DF2 force constants of a molecule by finite differences in VASP, 12 runs (84 atoms): 1,173 to 1,512 s each on 32 vCPUs (AMD EPYC, Intel Xeon).", "single points on a molecule, up to r²SCAN+rVV10, in VASP (84 atoms): 897 s on 32 vCPUs (AMD EPYC).", "single points on a molecule, up to PBE0, in VASP (84 atoms): 358 s on 32 vCPUs (AMD EPYC).", "r²SCAN single point on a molecule, to choose its spin, in VASP, 2 runs (42 atoms): 83 to 122 s each on 16 vCPUs (AMD EPYC, Intel Xeon).", "rev-vdW-DF2 relaxation of a molecule in VASP, 3 runs (42 atoms): 580 to 1,016 s each on 16 vCPUs (AMD EPYC).", "rev-vdW-DF2 force constants of a molecule by finite differences in VASP, 6 runs (42 atoms): 2,112 to 2,704 s each on 16 vCPUs (AMD EPYC).", "single points on a molecule, up to r²SCAN+rVV10, in VASP (42 atoms): 473 s on 16 vCPUs (AMD EPYC).", "single points on a molecule, up to PBE0, in VASP (42 atoms): 445 s on 16 vCPUs (AMD EPYC)."]}